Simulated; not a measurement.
{"formula": "La3InS6", "space_group": "P2_12_12", "property": "lattice thermal conductivity", "of": {"temperature_K": 300}, "method": {"name": "the phonons' Boltzmann equation with three-phonon, four-phonon and isotope scattering, and wave-like tunnelling between branches, on forces from r²SCAN", "program": "The DFT code, phono3py 4.13 and FourPhonon 1.3, with our own scripts for the force constants", "known_error": "In our test of r²SCAN near 300 K on 44 crystals that are bonded in three dimensions, it lay typically 13% above single crystals' measured values and 50% above polycrystals', and one in ten was off by a factor of 2."}, "notes": ["The conductivity is a mean over directions, for the perfect lattice as it is at 0 K, whether or not that survives to this temperature.", "The force constants were fitted to the forces in 70 randomly displaced supercells, with Born charges found by perturbation theory with r²SCAN.", "The strongest bonds set the cubic forces' share, which says little of a loosely held atom.", "The carriers' medians are weighted by the heat that each mode carries, and that of the free path needn't be the product of the other two. These medians follow whichever modes still carry the heat, so more scattering can raise them.", "The carriers' speed along a direction is only its part that way, and the figures that name no direction are of the mean.", "Branches are counted from the lowest at each wavevector.", "The phonons' mesh has 117 wavevectors, and a listed mode's share of the heat is that of all its equivalent wavevectors together. The modes nearest Γ also stand for the longer waves that the mesh misses, so their shares, and those of the lowest frequencies, depend on the mesh.", "Tunnelling between branches is in the conductivity, and is left out of the shares of the heat and of the medians.", "An element's sites are numbered in the order in which the structure lists them.", "Wavevectors q are in the reciprocal axes of the conventional cell.", "The remaining notes are on the crystal's structure and ground state.", "The gap in r²SCAN is typically 20 to 30% too narrow, by our tests."], "structure": {"cell": {"a": 14.012, "b": 17.003, "c": 4.09}, "sites": [["La", "4c", 0.0355, 0.2203, 0.2474], ["La", "4c", 0.1914, 0.6421, 0.2463], ["La", "4c", 0.2486, 0.3899, 0.2427], ["In", "2a", 0, 0, 0.9244], ["In", "2b", 0, 0.5, 0.7462], ["S", "4c", 0.0193, 0.3984, 0.2461], ["S", "4c", 0.103, 0.912, 0.2628], ["S", "4c", 0.1058, 0.1068, 0.7489], ["S", "4c", 0.114, 0.7432, 0.7476], ["S", "4c", 0.1767, 0.2823, 0.7447], ["S", "4c", 0.1861, 0.5168, 0.7459]], "relaxed_in": "r²SCAN", "starting_structure": "a measured one from the Crystallography Open Database"}, "values": {"conductivity_W_per_m_K": 1.6, "conductivity_by_axis_W_per_m_K": {"a": 1.3, "b": 1.1, "c": 2.3}, "isotopically_pure_conductivity_W_per_m_K": 1.6, "conductivity_in_100_nm_grains_W_per_m_K": 1.3, "conductivity_by_axis_within_one_100_nm_grain_W_per_m_K": {"a": 0.99, "b": 0.86, "c": 1.9}, "frequency_below_which_heat_is_carried_in_100_nm_grains_cm-1": {"50%": 53, "90%": 119}, "percent_of_heat_by_the_lowest_three_branches_in_100_nm_grains": 37, "lattice_thermal_diffusivity_mm2_per_s": 0.98, "isochoric_heat_capacity_MJ_per_m3_K": 1.59, "heat_carriers": {"median_free_path_nm": 16, "median_speed_km_per_s": 2.0, "median_lifetime_ps": 8.6, "percent_of_heat_capacity_that_carries_half_the_heat": 0.9}, "heat_carriers_along_the_best_direction": {"median_speed_km_per_s": 1.5, "median_lifetime_ps": 5.7, "percent_of_heat_capacity_that_carries_half_the_heat": 1.7}, "heat_carriers_along_the_worst_direction": {"median_speed_km_per_s": 1.4, "median_lifetime_ps": 17, "percent_of_heat_capacity_that_carries_half_the_heat": 0.21}, "frequency_below_which_heat_is_carried_cm-1": {"50%": 42, "90%": 110}, "percent_of_heat_by_frequency_cm-1": {"0 to 20": 11, "20 to 40": 37, "40 to 60": 18, "60 to 80": 11, "80 to 100": 9, "100 to 120": 6, "120 to 140": 4, "over 140": 4}, "percent_of_heat_by_branch": {"1": 17, "2": 25, "3": 4, "4": 8, "5": 3, "6": 2, "7 to 120": 41}, "modes_that_carry_the_most_heat": [{"branch": 2, "at": "q = (0, 1/3, 1/13)", "equivalent_wavevectors": 4, "frequency_cm-1": 24, "speed_km_per_s": 2.5, "lifetime_ps": 45, "percent_of_heat": 5.0}, {"branch": 4, "at": "q = (1/3, 0, 0)", "equivalent_wavevectors": 2, "frequency_cm-1": 38, "speed_km_per_s": 4.3, "lifetime_ps": 16, "percent_of_heat": 4.0}, {"branch": 2, "at": "q = (0, 0, 1/13)", "equivalent_wavevectors": 2, "frequency_cm-1": 16, "speed_km_per_s": 2.6, "lifetime_ps": 55, "percent_of_heat": 3.5}, {"branch": 2, "at": "q = (1/3, 1/3, 1/13)", "equivalent_wavevectors": 8, "frequency_cm-1": 30, "speed_km_per_s": 2.2, "lifetime_ps": 20, "percent_of_heat": 3.3}, {"branch": 2, "at": "q = (1/3, 0, 0)", "equivalent_wavevectors": 2, "frequency_cm-1": 20, "speed_km_per_s": 2.5, "lifetime_ps": 39, "percent_of_heat": 3.3}, {"branch": 1, "at": "q = (0, 1/3, 1/13)", "equivalent_wavevectors": 4, "frequency_cm-1": 22, "speed_km_per_s": 2.2, "lifetime_ps": 26, "percent_of_heat": 2.3}, {"branch": 7, "at": "q = (1/3, 0, 1/13)", "equivalent_wavevectors": 4, "frequency_cm-1": 49, "speed_km_per_s": 3.3, "lifetime_ps": 9.8, "percent_of_heat": 2.1}, {"branch": 1, "at": "q = (1/3, 1/3, 0)", "equivalent_wavevectors": 4, "frequency_cm-1": 25, "speed_km_per_s": 2.4, "lifetime_ps": 19, "percent_of_heat": 2.1}], "heat_capacity_weighted_anharmonic_linewidth_percent_of_frequency": 2.4, "cubic_forces_at_classical_thermal_displacements_percent_of_harmonic": 18, "four_phonon_percent_of_heat_carrying_phonons_scattering": 5, "tunnelling_percent_of_conductivity": 20}, "ground_state": {"method": "r²SCAN", "program": "dft", "energy_above_hull_meV_per_atom": 0, "magnetic_order": "none"}, "notes_on_the_results": {"notes": ["The conductivity would be 5% higher without four-phonon scattering, and 1% lower in the relaxation-time approximation.", "Our own correction for the longest sound waves, which phono3py's mesh samples poorly, gives 13% of the conductivity.", "The grains' walls are taken to scatter every phonon. The conductivity in grains includes 0.31 W/(m K) of tunnelling, which was calculated again with the walls' scattering added to the modes' widths. The values by axis within one grain include tunnelling.", "Tunnelling isn't calculated again for the mean values without four-phonon scattering and with one isotope of each element, but is held at 0.31 W/(m K).", "By the fitted force constants, the lowest optical mode at Γ is 29 cm⁻¹, with 56% of its kinetic energy on In (56% on In1), 30% on La (11% on La3) and 14% on S; and the lowest mode of the waves that double the cell, at q = (0, 1/2, 0), is 20 cm⁻¹, with 52% of its kinetic energy on La (18% on La3 and 17% on La1), 26% on In (21% on In1) and 22% on S. Under 40 cm⁻¹ the fit can be off by tens of cm⁻¹, and can hide a weak instability. A mode can be low because its atoms are heavy, so these shares needn't show which atom is held most loosely.", "A separate calculation of its harmonic spectrum, by frozen waves, found no imaginary mode at its own wavevectors."]}, "run_times": {"this_property": ["Drawing of randomly displaced supercells: 3 s on 4 vCPUs (AMD EPYC).", "r²SCAN single point, 74 runs: from 16 s (200 atoms, 1 k-point) to 7.4 min (200 atoms, 2×2×2 k-mesh) on 16 vCPUs, summing to 79 min.", "r²SCAN DFPT permittivity and Born charges with their ground state (40 atoms, 28 k-points, further k-points of its own for the field's response): 2.8 min on 16 vCPUs (AMD EPYC).", "phono3py and FourPhonon, phonon Boltzmann transport with three-phonon scattering and randomly sampled four-phonon processes, after a fit of force constants to given forces (40 atoms, 117 three-phonon q-points): 13 min on 16 vCPUs (Intel Xeon).", "Together these used 25 vCPU-hours."]}}